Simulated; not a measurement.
{"property": "capture of carriers at a defect's level", "host": "rhombohedral LaAlO₃", "formula": "LaAlO3", "space_group": "R-3c", "defect": "Mg on a site of Al", "symbol": "Mg_Al", "level": "(+2/+1)", "series": ["Capture at the levels of Mg_Al in rhombohedral LaAlO₃", "Capture at the (+2/+1) level of Mg_Al in rhombohedral LaAlO₃, alone and with a neighbouring defect", "Capture at the (+2/+1) level of defects on a site of Al in rhombohedral LaAlO₃", "Capture at the (+2/+1) level of Mg on a cation's site, in several hosts"], "method": "Every value is calculated by DFT, and not measured, in our plane-wave PAW DFT code. Each is under its method's name: the screened hybrid HSE06; DD-r²SCAN, which is r²SCAN with a share of 1/ε∞ = 0.226 of unscreened exact exchange; the middle-range hybrid HISS; or plain r²SCAN, whose gap is too narrow. The cell has 160 sites, on r²SCAN's lattice, with one mean-value k-point and smooth cutoffs centred on 510 eV (HSE06 and HISS) and 540 eV (DD-r²SCAN and r²SCAN). Each charge's start came from a search of many sites, shapes and spins in r²SCAN and HSE06, on an earlier build. HSE06 relaxed those starts. To find two states that a downhill path joins, one charge's structure is then given the other charge and relaxed. Each method relaxed both states at those spins, and followed each along the line through the minima, with closed shells kept unpolarised. Lower electronic states were searched for at both minima's structures, and not at the other points. The points take a looser SCF tolerance than the default, which moved a test's energy by under 0.2 meV. Where the carrier leaves its orbital on the defect, the difference of the two curves is extended as a straight line. Levels have Kumagai and Oba's correction (Phys. Rev. B 89, 195205), and count from that method's own band edges. The ions beyond the cell are added, as a second vibration that a point charge displaces, to the relaxation energies, Huang–Rhys factors, light, barriers and cross-sections. Cross-sections follow Alkauskas, Yan and Van de Walle (Phys. Rev. B 90, 075202), on each method's anharmonic curves. All take HSE06's electron–phonon coupling with the bands within 26 meV of the edge, uncorrected for the cell's charge, and a point charge's Sommerfeld factor at HSE06's harmonic mean mass. That analysis is by our own code. There is no spin–orbit coupling, dispersion term, vibrational entropy or narrowing of the gap by vibrations.", "lab_check": {"result": "This kind missed most of the marks that were set before it was compared with measurements. Only its levels passed. The figures are HSE06's, mostly for Si, Ge and GaN, and no gate oxide or silicon nitride was checked.", "levels": "Passed in HSE06 and DD-r²SCAN, and missed in the other two. 55 of 57 were found, and missed by 0.13 eV on average (10% of the gap), and by up to 0.67. DD-r²SCAN's missed by 0.13, HISS's by 0.18 and r²SCAN's by 0.28. Differences within a host missed by 0.14 eV, which is 90% of their mean size, though those over 0.2 eV had the right sign in 93% of pairs. The only three in oxides (Ga₂O₃ and ZnO) were all about 0.4 eV too shallow (34 to 71% of their depth). HSE06's gaps of GaN and AlN are 8% too narrow, and the other hybrids' 5 to 16% too wide. Oxides' gaps may be further off.", "relaxation_energies": "Missed. 20 were too large by 0.17 eV on average (53% of the measured mean), as an offset and not a factor, and the other hybrids' were larger still. In GaN about 0.07 eV of that comes from how the measured ones are defined. Changes within a host were good to 28%, and those over 0.1 eV had the right sign in 96% of pairs. Ten phonon energies were 37% too low, largely as they leave out the ions beyond the cell.", "light": "Missed. All 16 energies were too low, by 0.45 eV on average (17%; DD-r²SCAN's missed by 12% and HISS's by 11%) and by up to 1.3 in ZnO, though changes over 0.2 eV within a host all had the right sign. Ten widths in GaN were within 11% on average, but their order was unreliable.", "cross_sections": "Missed badly. 30 of 44 got a value. The 16 that release under three times their relaxation energy were off by a median factor of 10, and by up to 10⁵. The other 14 were off by a median factor of about 6,000, and by up to 10¹⁰ or more, nearly all too low, as were all 7 at attractive centres.", "barriers": "Missed. The cross-sections' own had a value for only 11, which missed by 0.02 eV on average, or as much as their size. Of the 16 classical barriers on the curves, 8 were under 0.1 eV, and the rest were 0.12 to 2.3 eV. So a high barrier or a small cross-section here doesn't show that the real capture is slow."}, "known_error": "A random sample, of 69 levels of 25 defects, was repeated in HSE06 in a cell about twice as large, at one k-point. In gaps over 2 eV the levels moved by 0.3% of the gap on average, the relaxation energies by 1.5% of their mean and the barriers by 5% of theirs. In narrower gaps those were 1.3%, 7% and 27%, the last mostly in a few cases. Cross-sections typically moved under twofold, but at worst by over 10⁵ (in Ge). By the later, fuller set of those repeats, about one in nine distances between the minima, and one in seven Huang–Rhys factors, moved by 10% or more. Searching 26 crossings in all coordinates changed their barriers by about 20% of their mean, and lowered 5 by over 0.1 eV. In a small cell, VASP's HSE06 repeated 172 sums of the two relaxation energies to 0.3% of their mean in the wider gaps, and to 0.5% in the narrower. In one more it ended in another electronic state, and was 55% higher. A barrier that rests on an extended curve is rough. Searching 61 defects again, with three times the random moves, found a lower state at 7 of their 183 stable charges (4%).", "definitions": "Q is the mass-weighted distance along the straight line from the higher charge's minimum (x = 0) to the lower's (x = 1). A charge's relaxation energy is its energy at the other's structure above its own minimum. Its phonon energy is from the cell's curvature along Q about that minimum, and its Huang–Rhys factor counts the phonons in its relaxation. A barrier on the curves is the least classical energy at which the two states meet, with the carrier at its band's edge. Tunnelling or a crossing off the line can make a real activation energy far lower, and a repulsive centre's field adds to it. Marcus's is (released − λ)²/4λ, for the mean relaxation energy λ, where the two are within twofold. A capture is inverted if it releases more than the final charge's relaxation energy. Light's energies are vertical ones, between the level and that band's edge. They're given where they lie in the gap and both charges keep the carrier on the defect, and don't show that it glows. A width is at half height, for a Gaussian. It takes one vibration along the line for all those in the cell, and so is narrower than they would give wherever soft and stiff ones both take part. A cross-section is for direct capture by many phonons alone, into one final structure, and is the coefficient over √(3kT/m), with the density-of-states mass. It leaves out capture through excited or hydrogen-like states, other vibrations, Auger capture and light, so a real one can be far larger. The carrier is taken to be in its band, though many oxides trap holes by themselves. A host's atom between the sites, with an empty site beside it, has sometimes just swung aside by about 1 Å, with its bonds whole. A small v is a vacancy.", "notes_with_values_in_HSE06_unless_they_name_another_method": ["Some of these results are doubtful; see the notes after them."], "band_gap_eV": {"HSE06": 5.47, "DD-r²SCAN": 6.24, "HISS": 6.16, "r²SCAN": 4.39}, "level_above_valence_band_eV": {"HSE06": 0.14, "DD-r²SCAN": 0.52, "HISS": 0.45}, "distance_between_the_minima_u½Å": {"HSE06": 2.74, "DD-r²SCAN": 2.76, "HISS": 2.91}, "longest_move_of_an_atom_Å": {"HSE06": 0.17, "DD-r²SCAN": 0.19, "HISS": 0.21}, "part_of_each_relaxation_energy_from_ions_beyond_the_cell_eV": 0.33, "states": [{"charge": 2, "net_spin_μB": 3, "structure_in_HSE06": "One Mg lies on a 6-fold site of Al, with 6 O at 1.98 to 2.08 Å.", "relaxation_is_a_rough_one_from_an_extended_curve_in": "HSE06, DD-r²SCAN and HISS", "relaxation_energy_eV": {"HSE06": 0.93, "DD-r²SCAN": 0.91, "HISS": 1.11}, "phonon_energy_meV": {"HSE06": 26, "DD-r²SCAN": 29, "HISS": 30}, "Huang_Rhys_factor": {"HSE06": 27.0, "DD-r²SCAN": 24.0, "HISS": 30.0}}, {"charge": 1, "net_spin_μB": 2, "structure_in_HSE06": "One Mg lies on a 6-fold site of Al, with 6 O at 1.98 to 2.10 Å.", "relaxation_energy_eV": {"HSE06": 1.27, "DD-r²SCAN": 1.42, "HISS": 1.59}, "phonon_energy_meV": {"HSE06": 33, "DD-r²SCAN": 35, "HISS": 35}, "Huang_Rhys_factor": {"HSE06": 33.0, "DD-r²SCAN": 36.0, "HISS": 40.0}}], "electron_capture": {"reaction": "Mg_Al(+2) + e⁻ → Mg_Al(+1)", "centre": "attractive", "energy_released_eV": {"HSE06": 5.33, "DD-r²SCAN": 5.73, "HISS": 5.71}, "barrier_rests_on_an_extended_curve_in": "HSE06, DD-r²SCAN and HISS", "barrier_on_the_curves_eV": {"HSE06": "over 2.5", "DD-r²SCAN": "over 2.5"}, "Marcus's_barrier_eV": {"HSE06": "over 2.5", "DD-r²SCAN": "over 2.5", "HISS": "over 2.5"}, "emitted_light_eV": {"HSE06": 4.06, "DD-r²SCAN": 4.3, "HISS": 4.11}, "its_width_at_0_K_eV": {"DD-r²SCAN": 0.63, "HISS": 0.66}, "no_cross_section": "No usable electron–phonon coupling was obtained."}, "hole_capture": {"reaction": "Mg_Al(+1) + h⁺ → Mg_Al(+2)", "centre": "repulsive", "energy_released_eV": {"HSE06": 0.14, "DD-r²SCAN": 0.52, "HISS": 0.45}, "barrier_rests_on_an_extended_curve_in": "HSE06 and DD-r²SCAN", "barrier_on_the_curves_eV": {"DD-r²SCAN": 0.05}, "Marcus's_barrier_eV": {"HSE06": 0.21, "DD-r²SCAN": 0.09, "HISS": 0.15}, "absorbed_light_that_frees_the_carrier_eV": {"HSE06": 1.41, "DD-r²SCAN": 1.94, "HISS": 2.04}, "no_cross_section": "No usable electron–phonon coupling was obtained."}, "agreement_between_methods": {"the_level_lies": {"in the gap's lower half": "HSE06, DD-r²SCAN and HISS"}, "the_lower_barrier_on_the_curves_is": {"the hole's": "HSE06, DD-r²SCAN and HISS"}, "the_electron's_capture_is": {"inverted": "HSE06, DD-r²SCAN and HISS"}, "the_hole's_capture_is": {"not inverted": "HSE06, DD-r²SCAN and HISS"}, "range_of_λ_among_the_hybrids_as_percent_of_its_mean": 21}, "atoms_in_HSE06": {"orbital_that_takes_the_carrier": "By Löwdin's projections at x = 0.5 and one k-point, which can make like atoms differ, it has 32% on O7 (mostly p), 29% on O5 (mostly p) and 8% on O11 (mostly p), and 16% on the half of the atoms that is furthest from the defect.", "bonds_and_near_distances_that_change_most_Å_from_+2_to_+1": ["O5–O7 2.32 → 2.63", "La1–O5 2.905 → 2.711", "La4–O7 2.788 → 2.620", "La2–O5 3.126 → 2.973", "O7–La6 2.626 → 2.484", "La5–O11 2.795 → 2.666", "La3–O10 2.743 → 2.864"], "columns": "atom | place at x = 0, in Å from the defect's middle | move to x = 1, in Å | moments at x = 0 and 1, in μB | Bader charges likewise", "nearest_atoms": ["Mg1 | 0.00 0.00 0.00 | -0.02 -0.03 0.02 | 0.03 0.02 | 1.74 1.74", "O1 | -1.28 -1.05 1.08 | -0.04 0.04 0.06 | 0.04 0.01 | -1.55 -1.56", "O2 | 1.55 -0.59 1.08 | -0.01 0.02 0.05 | 0.04 0.02 | -1.55 -1.55", "O3 | -0.27 1.64 1.09 | -0.01 0.01 0.00 | 0.04 0.04 | -1.55 -1.54", "O4 | -1.56 0.50 -1.27 | 0.00 0.03 0.02 | 0.39 0.41 | -1.28 -1.27", "O5 | 0.35 -1.60 -1.28 | -0.09 -0.01 0.15 | 0.39 0.01 | -1.28 -1.56", "O6 | 1.21 1.10 -1.27 | 0.01 0.00 0.02 | 0.39 0.40 | -1.28 -1.28", "La1 | 0.01 -3.14 1.17 | -0.02 0.04 -0.04 | 0.00 0.00 | 2.20 2.19", "La2 | -2.76 -1.63 -1.00 | 0.05 -0.01 0.01 | 0.00 0.00 | 2.20 2.20", "La3 | 2.79 -1.58 -1.00 | -0.10 -0.01 -0.04 | 0.00 0.00 | 2.20 2.19", "O7 | 1.41 -2.42 -3.17 | 0.02 -0.10 -0.13 | 0.43 0.00 | -1.26 -1.59", "O8 | 1.39 2.43 -3.17 | 0.00 -0.01 0.01 | 0.43 0.42 | -1.26 -1.27", "O9 | -2.81 -0.01 -3.17 | -0.01 -0.01 0.02 | 0.43 0.41 | -1.26 -1.28", "O10 | 5.53 -1.55 -1.05 | 0.02 0.01 -0.02 | 0.00 0.00 | -1.59 -1.59", "La4 | -0.02 -3.11 -5.46 | 0.03 0.00 0.04 | 0.00 0.00 | 2.20 2.20", "La5 | 2.68 -1.54 -7.63 | 0.00 -0.01 0.01 | 0.00 0.00 | 2.20 2.20", "La6 | 2.70 -4.71 -3.20 | -0.02 0.04 -0.03 | 0.01 0.00 | 2.21 2.20", "O11 | 2.78 -3.12 -5.32 | 0.10 0.03 -0.13 | 0.06 0.00 | -1.56 -1.59"]}, "curves_in_HSE06": {"columns": "x | Q in u½Å | the cell's energy in eV above its own minimum, of Mg_Al(+2) | of Mg_Al(+1). Brackets mark a point that the curve leaves out, as one charge's electrons are changing their state there or before it, and a dash one that wasn't obtained.", "points": ["-1.76 | -4.84 | 2.631 | –", "-1.35 | -3.69 | 1.427 | –", "-0.92 | -2.53 | 0.624 | –", "-0.50 | -1.38 | 0.174 | (1.174)", "0.00 | 0.00 | 0.000 | (0.944)", "0.25 | 0.69 | 0.036 | 0.550", "0.50 | 1.37 | 0.130 | 0.245", "0.75 | 2.06 | (0.244) | 0.061", "1.00 | 2.74 | (0.258) | 0.000", "1.38 | 3.78 | (0.402) | 0.142", "1.77 | 4.87 | (0.851) | 0.605", "2.17 | 5.96 | (1.633) | 1.407", "2.58 | 7.08 | (2.810) | 2.609"]}, "host_crystal": {"primitive_cell_Å": ["-2.6844 1.5498 4.3704", "-2.6844 -1.5498 -4.3704", "0.0000 -3.0997 4.3704"], "supercell_matrix": [[-1, 1, -1], [-1, 1, 3], [3, 1, -1]], "nearest_image_Å": 13.1, "means_over_directions_in_r²SCAN": {"optical_permittivity": 4.42, "static_permittivity": 27.1, "mean_longitudinal_optical_phonon_meV": 78}, "masses_of_one_band_and_valley_in_HSE06": {"electron": {"density_of_states": 0.57, "harmonic_mean": 0.56}, "hole": {"density_of_states": 2.6, "harmonic_mean": 1.6}}}, "notes_on_the_results": {"notes_with_values_in_HSE06_unless_they_name_another_method": ["In HSE06 the carrier changes its orbital on the defect between the minima. The curves keep to one orbital, so barriers beyond that change are less sure.", "In r²SCAN a carrier spread over the cell on relaxing, so there are no values."]}, "run_times": ["HSE06 relaxation and search for lower electronic states in our DFT code, 3 runs (160 atoms): 31 to 48 s each on one H100.", "HSE06 in our DFT code: both charges' relaxations, the points of both curves, and the searches for lower electronic states (160 atoms): 242 s on one H100.", "HSE06 relaxation of the perfect supercell, and band edges in the primitive cell, in our DFT code (160 atoms): 13 s on one H100.", "HSE06 electron–phonon couplings with the band edges in our DFT code (160 atoms): 105 s on one H100.", "DD-r²SCAN in our DFT code: both charges' relaxations, the points of both curves, and the searches for lower electronic states (160 atoms): 285 s on one H100.", "DD-r²SCAN relaxation of the perfect supercell, and band edges in the primitive cell, in our DFT code (160 atoms): 14 s on one H100.", "HISS in our DFT code: both charges' relaxations, the points of both curves, and the searches for lower electronic states (160 atoms): 305 s on one H100.", "HISS relaxation of the perfect supercell, and band edges in the primitive cell, in our DFT code (160 atoms): 25 s on one H100.", "r²SCAN in our DFT code: both charges' relaxations, the points of both curves, and the searches for lower electronic states (160 atoms): 1,196 s on 32 vCPUs (AMD EPYC 9755).", "r²SCAN relaxation of the perfect supercell, and band edges in the primitive cell, in our DFT code (160 atoms): 40 s on 32 vCPUs (Intel Xeon)."]}